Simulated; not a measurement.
{"formula": "Sc6HfIn", "space_group": "P4/mmm", "property": "optical response and colour of a metal", "method": {"name": "r²SCAN", "program": "dft", "known_error": "In our tests on 21 metals, its reflectance near 633 nm missed the measured one by 4 percentage points in the median, but by 19 to 28 in copper, TiN and AuAl₂, and in an earlier test by 38 in VN."}, "notes": ["The spectrum is that of independent particles, without local fields or spin–orbit coupling. The free electrons' damping isn't calculated, but taken as 0.1 eV. The transitions between bands are smeared by 0.1 eV, and their lifetimes, which would smooth peaks and dips, are left out.", "A reflectance is a flat surface's at normal incidence, and the colour is that of its mirror reflection in daylight. They and ε are means over polarisations. The film is free-standing and has that mean ε, and the sunlight is AM1.5G. The sphere is far smaller than the wavelength, and a value for a range is a mean over photon energy. The dip is the lowest clear local minimum from 390 to 750 nm, and its place is only rough.", "The lowest plasmon is taken as the first energy at which ε₁ rises through zero with an ε₂ under 2, or under 5 if that zero is sharp. The strongest peak of energy loss can lie far higher. Over 8 eV ε₁ often grazes zero, so the plasmon can be many eV wide, and another zero could have counted. Its energy hasn't been tested against measurement."], "caution": "The crystal's structure or ground state is in some doubt; see the notes after the results.", "structure": {"cell": {"a": 4.537, "c": 9.165}, "sites": [["Sc", "1a", 0, 0, 0], ["Sc", "1b", 0, 0, 0.5], ["Sc", "4i", 0, 0.5, 0.2458], ["Hf", "1c", 0.5, 0.5, 0], ["In", "1d", 0.5, 0.5, 0.5]], "relaxed_in": "r²SCAN", "starting_structure": "a calculated one from the Alexandria database"}, "values": {"unscreened_plasma_energy_of_free_electrons_eV": 2.19, "least_unscreened_plasma_energy_over_polarisations_eV": 1.96, "polarisation_of_plasmon_and_onset": "along c", "lowest_plasmon_eV": 13.52, "interband_onset_eV": null, "reflectance_percent": {"450 nm": 46, "550 nm": 53, "633 nm": 55, "650 nm": 55}, "permittivity_at_633_nm": {"ε1": -3.8, "ε2": 16}, "dip_in_reflectance": {"wavelength_nm": 440, "reflectance_percent": 46}, "interband_ε2": {"0.5 eV": 62, "0.75 eV": 57, "1 eV": 52, "1.25 eV": 31, "1.5 eV": 24, "2 eV": 16, "3 eV": 12, "5 eV": 6.6}, "plasmonic_quality_−ε1/ε2_at_633_nm": 0.24, "colour_CIELAB": {"L*": 77, "a*": 3, "b*": 5, "C*": 6}, "sunlight_absorbed_by_an_opaque_piece_percent": 41, "daylight_through_a_10_nm_film_percent": 32, "width_of_hyperbolic_range_eV": 0.0, "absorption_of_a_small_sphere_in_water_um2_per_um3": {"400 to 700 nm": 21, "700 to 1350 nm": 5.3}, "mean_interband_ε2_from_800_to_2500_nm": 44}, "ground_state": {"method": "r²SCAN", "program": "dft", "energy_above_hull_meV_per_atom": 69, "magnetic_order": "none", "kind_of_order_is_decided_in_this_method": false}, "notes_on_the_results": {"notes": ["The free electrons' plasma energy is 2.19 eV (2.0 across c and 2.6 along c). The plasmon is given for light polarised along c, where the crystal conducts best. That polarisation's ε₁ first rises through zero at 0.44 eV, but with an ε₂ of 58 that is too damped to count as a plasmon. The lowest zero that is sharp, or has little loss, is the plasmon at 13.52 eV.", "Up to 8 eV, the mean ε₂ of the transitions between bands has a local peak of 5.6 at 6.4 eV. For light polarised along c, the ε₂ of the transitions between bands is already over 1 at 0.3 eV, the lowest energy that is looked at, so no onset is given. A clear window, in which it stays under 1 just above the plasmon, is looked for only where the plasmon lies under 5 eV.", "The absorption of a small sphere of it in water has no strong, clear peak between 0.5 and 5 eV, but rises to 76 μm² per μm³ by 5 eV. The sphere's plasmon needs ε₁ near −3.5 and a small ε₂.", "From 2.48 eV to 2.89 eV, ε₁ is negative for one polarisation and positive for another, and that is the widest of several such stretches. But to count as hyperbolic it has to be larger in size than ε₂ in both, and no such range is 0.05 eV wide. Within that stretch it comes nearest at 2.76 eV, where ε is 0.95 + 12i across c and −3.9 + 8.9i along c.", "The remaining notes are on the crystal's structure and ground state.", "The magnetic order is undecided, since the lowest states are too close to rank with confidence."]}, "run_times": {"this_property": ["r²SCAN single point with independent-particle optics (8 atoms, 294 k-points, 147-point k-mesh for the optics, 141 bands, k·p interpolation between the k-points): 61 s on 4 vCPUs (AMD EPYC)."]}}